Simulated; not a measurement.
{"material": "ZrO2 with Sr on 3.12% of the cation sites and compensating vacancies on 1.56% of the O sites, as a (001) film at 0% biaxial strain", "wanted": "its permittivity, stiffness and piezoelectric constants", "series": ["Fluorite oxides with 1 Sr on cation sites and 1 anion vacancy, in a cell of 32 formula units, as a (001) film at 0% strain: the host changes", "ZrO2 with 1 X on cation sites and 1 anion vacancy, in a cell of 32 formula units, as a (001) film at 0% strain: the element X changes", "ZrO2 with n Sr on cation sites and n anion vacancies, in a cell of 32 formula units, as a (001) film at 0% strain: the number n changes", "ZrO2 with 1 Sr on cation sites and 1 anion vacancy, in a cell of 32 formula units, as a (001) film: the strain changes"], "method": "Plane-wave PAW DFT in our DFT code, at 0 K, in a neutral periodic cell of 32 formula units, Zr31SrO63, with a smooth cutoff centred at 570 eV (510 in HSE06). Structures were searched with the learned potential PET-MAD, and relaxed on the forces of r²SCAN+rVV10. The cations are in one fixed quasi-random arrangement. Vacancies and guest anions are on the lowest sites that a search of each stress-free phase found. The search for the tetragonal phase leans against forms in which Hf and Zr lose their eighth bond, so such a form can lie lower. The film is a bulk cell with no surfaces, whose plane is held at this strain from the same composition's stress-free polar phase (positive is tensile). It can stretch and shear out of that plane. The other phases are clamped to that plane, each in the lowest of the orientations that fit it best. One that wasn't found may last in an orientation that fits less well. Values in r²SCAN, PBEsol and LDA are each relaxed again in that functional, on its own lattice. Gaps are between the last filled and the first empty level on four k-points that include Γ, after a search for lower electronic states, and HSE06's are on the r²SCAN+rVV10 structures. Optical permittivities and Born charges are by perturbation theory, on k-points that our DFT code refines. The ions' harmonic response, the stiffness and the Berry phases are by finite differences on the k-point (¼, ¼, ¼).", "definitions": "Permittivities are relative and at fixed strain, stiffnesses are at fixed field, and piezoelectric constants are the proper ones. All are those of one domain, with no part from moving walls, hopping defects or a change of phase. Axes 1, 2 and 3 are x, y and z, which lie along or near each cell's a, b and c. In the polar phase a is the long axis, and c points along the polarisation as counted from the fluorite structure. The tetragonal phase has a cell like the fluorite's, and its fourfold axis is that of its largest shift, which is usually a. d33f is along the normal of the film, with the plane across it clamped. A mean is a third of the trace. Stiffnesses are the slopes of the stress in the strained state, and C13 is that of σ3. The effective polar frequency is that at which one vibration with all the Born charges' strength would give the ions' part of the permittivity. The shifts are means along axis 3, for a field or a strain along it, and linearity is tested only there. Coordinations are Hoppe's effective ones.", "known_errors": ["Mean errors of r²SCAN+rVV10 against measurements at room temperature, with marks that were set beforehand: monoclinic and polar fluorites' static permittivity, 17% on 4 values (mark 25%); bulk yttria-stabilised zirconia's static permittivity, 21% on 4 values (mark 20%) and 44% on 1 change with doping, which misses; doped tetragonal and cubic films' static permittivity, 41% on 6 values (mark 25%), which misses; yttria-stabilised zirconia's optical permittivity, 9% on 1 value (mark 10%).", "For HfO2 and its alloys alone, the sizes were off by these amounts: static permittivity −31 to +145% (8 values).", "For ZrO2 and its alloys alone, the sizes were off by these amounts: static permittivity −11 to +27% (6 values); optical permittivity +9% (1 value).", "Laboratories differ by up to about half on these permittivities. Stiffnesses, piezoelectric constants, strained films and uncompensated vacancies weren't checked against measurements.", "Against denser k-meshes, in one or two doped cells, the semilocal permittivities, stiffnesses and e33 moved by 0.2% at most, and the shears' e by under 2%, but the one k-point splits tetragonal HfO2's two equal principal values by up to 6%.", "In 16 polar cells VASP, along our DFT code's patterns of shifts, differed on average by 2.9% in the ions' part of ε33, 3.7% in e33 and 0.6% in C33.", "In 3 doped hafnias, the standard deviation between two or three quasi-random arrangements was 0 to 2% in the monoclinic phase's mean static permittivity, 1 to 5% in the polar one's, 18 to 39% in the tetragonal one's and 7 to 43% in e33.", "In 5 doped zirconias, the standard deviation between two or three quasi-random arrangements was 0 to 1% in the monoclinic phase's mean static permittivity, 1 to 10% in the polar one's, 2 to 7% in the tetragonal one's and 3 to 32% in e33."], "doubts": ["Some of these results are doubtful; see the notes after them."], "phases": {"polar orthorhombic (Pca2₁)": {"mean_static_permittivity": {"r²SCAN+rVV10": 25.2, "r²SCAN": 26.0, "PBEsol": 26.5, "LDA": 24.8}, "static_permittivity_normal_to_the_film": {"r²SCAN+rVV10": 27.6, "r²SCAN": 28.5, "PBEsol": 28.4, "LDA": 26.8}, "static_permittivity_11_22_33": {"r²SCAN+rVV10": [21.6, 26.3, 27.6], "r²SCAN": [22.2, 27.4, 28.5], "PBEsol": [22.8, 28.2, 28.4], "LDA": [21.4, 26.2, 26.8]}, "mean_optical_permittivity": {"r²SCAN+rVV10": 4.99, "r²SCAN": 4.97, "PBEsol": 5.44, "LDA": 5.43}, "e33_C_per_m2": {"r²SCAN+rVV10": -1.6, "r²SCAN": -1.4, "PBEsol": -1.49, "LDA": -1.75}, "e31_C_per_m2": {"r²SCAN+rVV10": -1.49, "r²SCAN": -1.74, "PBEsol": -1.37, "LDA": -1.0}, "e32_C_per_m2": {"r²SCAN+rVV10": -1.97, "r²SCAN": -1.94, "PBEsol": -1.84, "LDA": -1.81}, "e15_C_per_m2": {"r²SCAN+rVV10": -0.25, "r²SCAN": -0.3, "PBEsol": -0.24, "LDA": -0.15}, "e24_C_per_m2": {"r²SCAN+rVV10": 0.65, "r²SCAN": 0.65, "PBEsol": 0.69, "LDA": 0.71}, "d33f_pm_per_V": {"r²SCAN+rVV10": -4.47, "r²SCAN": -3.85, "PBEsol": -4.27, "LDA": -4.88}, "C11_C22_C33_GPa": {"r²SCAN+rVV10": [359, 362, 358], "r²SCAN": [338, 363, 363], "PBEsol": [348, 352, 349], "LDA": [382, 369, 359]}, "C23_C13_C12_GPa": {"r²SCAN+rVV10": [119, 109, 140], "r²SCAN": [120, 102, 130], "PBEsol": [119, 110, 139], "LDA": [125, 127, 158]}, "C44_C55_C66_GPa": {"r²SCAN+rVV10": [84, 81, 113], "r²SCAN": [82, 76, 108], "PBEsol": [78, 76, 108], "LDA": [83, 85, 116]}, "gap_eV": {"r²SCAN+rVV10": 3.96, "r²SCAN": 4.0, "PBEsol": 3.52, "LDA": 3.49, "HSE06": 5.07}, "lattice_constants_A": {"r²SCAN+rVV10": [5.281, 5.066, 5.106], "r²SCAN": [5.297, 5.078, 5.121], "PBEsol": [5.267, 5.056, 5.094], "LDA": [5.222, 5.021, 5.054]}, "what_explains_them_in_r²SCAN+rVV10": {"volume_per_cation_site_A3": 34.15, "density_g_per_cm3": 5.961, "by_element": {"Sr": {"coordination": 6.3, "bond_A": 2.444, "bader_charge_e": 1.59, "mean_born_charge_e": 2.65, "shift_against_O_pm_per_MV_per_cm": 0.92, "shift_against_O_pm_per_percent_of_strain": -2.44}, "Zr": {"coordination": 6.6, "bond_A": 2.143, "bader_charge_e": 2.69, "mean_born_charge_e": 5.35, "shift_against_O_pm_per_MV_per_cm": 0.96, "shift_against_O_pm_per_percent_of_strain": -1.17}, "O": {"coordination": 3.3, "bond_A": 2.144, "bader_charge_e": -1.35, "mean_born_charge_e": -2.67}}, "mean_stress_in_the_plane_GPa": 0.0, "anions'_mean_polar_shift_A": 0.282, "vacancies'_and_guest_anions'_sites": [{"what": "anion vacancy", "bonded_sites": ["Sr", "Zr", "Zr"], "nearest_dopant_A": 2.0}], "effective_polar_frequency_per_cm": 300, "ions'_part_of_the_permittivity_33": {"linear": 22.7, "between fields of ±1 MV/cm": 22.7}, "with_the_ions_clamped": {"e33_C_per_m2": 0.61, "C33_GPa": 411}, "ions'_part_of_e33_C_per_m2": {"linear": -2.21, "between strains of ±0.5%": -2.21}}}, "tetragonal (P4₂/nmc)": {"orientation": "It has its fourfold axis in the film's plane.", "mean_static_permittivity": {"r²SCAN+rVV10": 64.1, "r²SCAN": 35.6, "PBEsol": 35.7, "LDA": 46.5}, "static_permittivity_normal_to_the_film": {"r²SCAN+rVV10": 87.6, "r²SCAN": 45.7, "PBEsol": 43.7, "LDA": 59.3}, "static_permittivity's_principal_values": {"r²SCAN+rVV10": [20.7, 62.7, 108.7], "r²SCAN": [19.7, 40.8, 46.3], "PBEsol": [21.2, 41.5, 44.6], "LDA": [21.7, 52.5, 65.4]}, "mean_optical_permittivity": {"r²SCAN+rVV10": 5.01, "r²SCAN": 4.93, "PBEsol": 5.41, "LDA": 5.47}, "gap_eV": {"r²SCAN+rVV10": 4.36, "r²SCAN": 4.43, "PBEsol": 3.93, "LDA": 3.86, "HSE06": 5.49}, "lattice_constants_A": {"r²SCAN+rVV10": [5.281, 5.066, 5.098], "r²SCAN": [5.297, 5.078, 5.131], "PBEsol": [5.267, 5.056, 5.105], "LDA": [5.222, 5.021, 5.039]}, "share_of_Hf_and_Zr_with_eight_bonds_of_those_that_vacancies_allow": {"r²SCAN+rVV10": 0.92, "r²SCAN": 0.44, "PBEsol": 0.44, "LDA": 1.0}, "what_explains_them_in_r²SCAN+rVV10": {"angles_deg": [89.4, 90.0, 90.0], "volume_per_cation_site_A3": 34.09, "density_g_per_cm3": 5.972, "by_element": {"Sr": {"coordination": 6.8, "bond_A": 2.445, "bader_charge_e": 1.59, "mean_born_charge_e": 2.63, "shift_against_O_pm_per_MV_per_cm": 3.83}, "Zr": {"coordination": 6.4, "bond_A": 2.144, "bader_charge_e": 2.69, "mean_born_charge_e": 5.4, "shift_against_O_pm_per_MV_per_cm": 3.37}, "O": {"coordination": 3.2, "bond_A": 2.147, "bader_charge_e": -1.35, "mean_born_charge_e": -2.7}}, "mean_stress_in_the_plane_GPa": 0.9, "anions'_mean_tetragonal_shift_along_a_b_c_A": [0.28, 0.01, 0.01], "vacancies'_and_guest_anions'_sites": [{"what": "anion vacancy", "bonded_sites": ["Sr", "Zr", "Zr", "Zr"], "nearest_dopant_A": 2.1}], "effective_polar_frequency_per_cm": 176, "ions'_part_of_the_permittivity_33": {"linear": 82.5, "between fields of ±1 MV/cm": 79.9}}}, "monoclinic (P2₁/c)": {"orientation": "It has its long axis (when stress-free) along the film's normal and its twofold axis in the film's plane.", "mean_static_permittivity": {"r²SCAN+rVV10": 19.9, "r²SCAN": 20.4, "PBEsol": 20.7, "LDA": 19.4}, "static_permittivity_normal_to_the_film": {"r²SCAN+rVV10": 16.7, "r²SCAN": 17.1, "PBEsol": 17.3, "LDA": 16.2}, "static_permittivity's_principal_values": {"r²SCAN+rVV10": [16.4, 21.3, 21.9], "r²SCAN": [16.8, 22.0, 22.3], "PBEsol": [17.0, 22.3, 22.8], "LDA": [16.0, 20.7, 21.6]}, "mean_optical_permittivity": {"r²SCAN+rVV10": 4.85, "r²SCAN": 4.82, "PBEsol": 5.26, "LDA": 5.26}, "gap_eV": {"r²SCAN+rVV10": 4.16, "r²SCAN": 4.2, "PBEsol": 3.66, "LDA": 3.64, "HSE06": 5.24}, "lattice_constants_A": {"r²SCAN+rVV10": [5.281, 5.066, 5.29], "r²SCAN": [5.297, 5.078, 5.323], "PBEsol": [5.267, 5.056, 5.298], "LDA": [5.222, 5.021, 5.249]}, "what_explains_them_in_r²SCAN+rVV10": {"angles_deg": [98.4, 90.0, 90.0], "volume_per_cation_site_A3": 35.0, "density_g_per_cm3": 5.817, "by_element": {"Sr": {"coordination": 5.7, "bond_A": 2.4, "bader_charge_e": 1.59, "mean_born_charge_e": 2.69, "shift_against_O_pm_per_MV_per_cm": 0.61}, "Zr": {"coordination": 6.6, "bond_A": 2.138, "bader_charge_e": 2.68, "mean_born_charge_e": 5.27, "shift_against_O_pm_per_MV_per_cm": 0.49}, "O": {"coordination": 3.4, "bond_A": 2.14, "bader_charge_e": -1.34, "mean_born_charge_e": -2.64}}, "mean_stress_in_the_plane_GPa": -0.9, "vacancies'_and_guest_anions'_sites": [{"what": "anion vacancy", "bonded_sites": ["Sr", "Zr", "Zr"], "nearest_dopant_A": 2.1}], "effective_polar_frequency_per_cm": 343, "ions'_part_of_the_permittivity_33": {"linear": 12.1, "between fields of ±1 MV/cm": 12.1}}}}, "r²SCAN+rVV10_structure_of_the_polar_phase": {"cell_A": [[10.563, 0.0, 0.0], [0.0, 10.132, 0.0], [-0.009, -0.002, 10.212]], "fractional_positions": {"Sr": "0.9992 0.0107 0.0012", "Zr": "0.9822 0.9901 0.5012; 0.0131 0.7591 0.7536; 0.0134 0.7574 0.2492; 0.9842 0.4853 0.9978; 0.9820 0.4959 0.5032; 0.0143 0.2599 0.7434; 0.0093 0.2668 0.2687; 0.7661 0.9891 0.7488; 0.7649 0.9895 0.2490; 0.7389 0.7609 0.0017; 0.7339 0.7593 0.5004; 0.7643 0.4900 0.7513; 0.7641 0.4927 0.2480; 0.7301 0.2558 0.9998; 0.7296 0.2558 0.4990; 0.4837 0.9882 0.0003; 0.4821 0.9887 0.5010; 0.5167 0.7572 0.7508; 0.5152 0.7582 0.2507; 0.4893 0.4948 0.9991; 0.4836 0.4917 0.4980; 0.5160 0.2571 0.7479; 0.5136 0.2569 0.2501; 0.2631 0.9857 0.7540; 0.2630 0.9873 0.2542; 0.2352 0.7548 0.9999; 0.2315 0.7579 0.5009; 0.2650 0.4938 0.7460; 0.2638 0.4911 0.2465; 0.2526 0.2620 0.9880; 0.2361 0.2562 0.4975", "O": "0.8636 0.8520 0.8702; 0.8823 0.8535 0.6236; 0.8656 0.8568 0.3774; 0.8754 0.8428 0.1311; 0.9332 0.5854 0.8207; 0.8150 0.5910 0.5717; 0.9310 0.5886 0.3223; 0.8152 0.5833 0.0664; 0.8658 0.3496 0.8750; 0.8817 0.3570 0.6236; 0.8632 0.3563 0.3773; 0.8886 0.3503 0.1265; 0.9270 0.0931 0.7880; 0.8102 0.0849 0.5555; 0.9371 0.0873 0.3084; 0.8037 0.0963 0.0767; 0.6149 0.8937 0.8763; 0.6317 0.8927 0.6245; 0.6138 0.8925 0.3752; 0.6316 0.8947 0.1250; 0.6820 0.6573 0.8197; 0.5649 0.6589 0.5686; 0.6822 0.6580 0.3201; 0.5677 0.6597 0.0718; 0.6151 0.3936 0.8727; 0.6328 0.3927 0.6240; 0.6136 0.3933 0.3737; 0.6350 0.3916 0.1245; 0.6775 0.1563 0.8202; 0.5634 0.1573 0.5709; 0.6795 0.1589 0.3195; 0.5543 0.1605 0.0685; 0.3691 0.8537 0.8764; 0.3814 0.8556 0.6272; 0.3651 0.8531 0.3769; 0.3862 0.8571 0.1257; 0.4326 0.5917 0.8205; 0.3165 0.5908 0.5695; 0.4305 0.5881 0.3165; 0.3160 0.5845 0.0683; 0.3704 0.3594 0.8678; 0.3846 0.3548 0.6200; 0.3626 0.3557 0.3697; 0.3881 0.3575 0.1204; 0.4225 0.0963 0.8276; 0.3134 0.0899 0.5738; 0.4294 0.0900 0.3227; 0.2944 0.0872 0.0719; 0.1268 0.8803 0.8696; 0.1301 0.8956 0.6242; 0.1139 0.8919 0.3769; 0.1426 0.8757 0.1336; 0.1802 0.6514 0.8226; 0.0662 0.6589 0.5742; 0.1826 0.6548 0.3251; 0.0710 0.6426 0.0782; 0.1202 0.3904 0.8747; 0.1353 0.3921 0.6233; 0.1151 0.3987 0.3761; 0.1324 0.3547 0.1223; 0.1691 0.1491 0.8357; 0.0635 0.1647 0.5595; 0.1782 0.1576 0.3175"}}, "notes_on_the_results": {"doubts": ["In r²SCAN and PBEsol the tetragonal cell has distorted with the cell's own period, and only 44% of the Hf and Zr that could have eight bonds keep them. That can halve its permittivity. The other methods are in a less distorted form.", "The methods disagree widely on the tetragonal phase's mean static permittivity: from 35.6 to 64.1."]}, "run_times": ["one phase's search with PET-MAD, and its r²SCAN+rVV10 relaxations in our DFT code, 3 runs (95 atoms): 446 to 555 s each on 4 vCPUs (AMD EPYC).", "one phase's search with PET-MAD, and its r²SCAN+rVV10 relaxations in our DFT code, 3 runs (95 atoms): 570 to 1,305 s each on 8 vCPUs (AMD EPYC, Intel Xeon).", "one phase's r²SCAN+rVV10 relaxations in our DFT code as a clamped film, with starts and steps from PET-MAD, 3 runs (95 atoms): 140 to 405 s each on 8 vCPUs (AMD EPYC, Intel Xeon).", "r²SCAN+rVV10 relaxations and responses to fields and strains, for 3 phases, in our DFT code (95 atoms): 3,673 s on 16 vCPUs (Intel Xeon).", "the phases relaxed again in r²SCAN, in our DFT code, with steps from PET-MAD (95 atoms): 628 s on 8 vCPUs (Intel Xeon).", "r²SCAN relaxations and responses to fields and strains, for 3 phases, in our DFT code (95 atoms): 2,337 s on 16 vCPUs (Intel Xeon).", "the phases relaxed again in PBEsol, in our DFT code, with steps from PET-MAD (95 atoms): 220 s on 8 vCPUs (AMD EPYC).", "PBEsol relaxations and responses to fields and strains, for 3 phases, in our DFT code (95 atoms): 1,179 s on 16 vCPUs (Intel Xeon).", "the phases relaxed again in LDA, in our DFT code, with steps from PET-MAD (95 atoms): 378 s on 8 vCPUs (Intel Xeon).", "LDA relaxations and responses to fields and strains, for 3 phases, in our DFT code (95 atoms): 1,192 s on 16 vCPUs (AMD EPYC).", "HSE06 single points in our DFT code, with a search for lower electronic states (95 atoms): 611 s on 16 vCPUs (AMD EPYC)."]}